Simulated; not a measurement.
{"formula": "PF5", "space_group": "I4/m", "property": "electric field gradients and quadrupole couplings", "method": {"name": "r²SCAN+rVV10", "program": "dft", "known_error": "In our tests on 74 crystals, 83 quadrupole couplings of various elements lay typically 10% from the measured ones, and within 25% four times in five, though small ones can be far off."}, "notes": ["The gradients are for atoms at rest. Vzz is the tensor's principal value of largest size. A site's number counts its element's sites in the structure's order.", "The remaining notes are on the crystal's structure and ground state.", "The gap of a halide in r²SCAN+rVV10 is typically 25 to 35% too narrow, by our tests."], "structure": {"cell": {"a": 6.125, "c": 3.584}, "sites": [["P", "2a", 0, 0, 0], ["F", "2b", 0, 0, 0.5], ["F", "8h", 0.0617, 0.2473, 0]], "relaxed_in": "r²SCAN+rVV10", "starting_structure": "a guess, made by putting other elements into another crystal's structure, and relaxing or resizing it with learned potentials"}, "values": {"sites": {"P": {"Vzz_1e21_V_per_m2": 11.7, "asymmetry": 0.0}, "F1": {"Vzz_1e21_V_per_m2": 26.2, "asymmetry": 0.0, "Vzz_axis": "along c (towards a neighbouring P)"}, "F2": {"Vzz_1e21_V_per_m2": 20.5, "asymmetry": 0.27, "Vzz_axis": "at right angles to c (towards a neighbouring P)"}}}, "ground_state": {"method": "r²SCAN+rVV10", "program": "dft", "energy_above_hull_meV_per_atom": 131, "magnetic_order": "none"}, "notes_on_the_results": {"notes": ["By Löwdin's projections, F1's p orbital along the axis of Vzz holds 1.64 electrons, and the two across it 1.96 each on average; F2's p orbital along the axis of Vzz holds 1.68 electrons, and the two across it 1.93 each on average. These counts move charge from anions to cations, so they compare only between sites with like neighbours, and to about 0.03 electron. In our tests such counts followed large changes of a gradient, but not always those of about 10%.", "The remaining notes are on the crystal's structure and ground state.", "The crystal lies 131 meV per atom above another structure of this formula, one from the Materials Project in space group P6_3/mmc, made of separate PF₅ molecules."]}, "run_times": {"this_property": ["r²SCAN+rVV10 single point with electric field gradients (6 atoms, 648 k-points): 6 s on 4 vCPUs (AMD EPYC).", "r²SCAN+rVV10 single point (6 atoms, 648 k-points): 9 s on 4 vCPUs (AMD EPYC).", "Together these used 60 vCPU-seconds."]}}